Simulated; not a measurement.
{"formula": "Ba2AuAl2", "space_group": "C2/c", "property": "orbital make-up of the electronic states", "method": {"name": "r²SCAN, with Löwdin's projections of the states", "program": "our DFT code", "known_error": "In our tests on 61 crystals, our DFT code and VASP agreed within 0.05 eV on a centre and 1 point on a share nine times in ten, but another choice of orbitals often changes a share by 10 to 60% of itself, and typically moves a centre by 0.1 eV, or by 0.3 for an early metal's d and 0.7 for a metal's p."}, "notes": ["Our DFT code projects the states on free atoms' orbitals, made orthogonal by Löwdin's method, and our own script averages over energy, so counts and shares are approximate.", "A shell's centre is the mean energy of the middle 80% of its filled states, over all its element's atoms, and its marks are the means around their 10% and 90% points. Its count includes its share of the bonds, so a formally empty shell has one too.", "Energies are from the Fermi level, and states are counted down to −12 eV, or −17 for Ba 5p and Al 3p. A shell may have gaps between its marks, so its centre is a mean and needn't be a level. Weight in a distant band can pull a mark far out, and the centre too.", "Densities of states are of both spins, and are converged to about 5%, except beside narrow peaks and in dips. Those at the Fermi level are averaged over about 0.1 eV, so beside a steep edge they take in its tail.", "The rest of the states lies in shells that aren't named, such as most elements' outer s, or in no orbital, as between the atoms. Most metals' empty p shells aren't projected on, so their neighbours' counts and shares take in part of that weight.", "The empty d shell of Ba is projected on for the shares, and not for the counts.", "The d shell of Ba is wide enough to take in part of the neighbours' states, so its weight at the Fermi level can be too high.", "These states are calculated without spin–orbit coupling, which would split Au 5d and Ba 5p."], "caution": "The crystal's structure or ground state is in some doubt; see the notes after the results.", "structure": {"cell": {"a": 11.666, "b": 7.608, "c": 7.638, "beta": 114.05}, "sites": [["Ba", "8f", 0.1898, 0.0076, 0.4727], ["Au", "4e", 0, 0.6502, 0.25], ["Al", "8f", 0.0444, 0.3494, 0.1092]], "relaxed_in": "r²SCAN", "starting_structure": "a calculated one from the Alexandria database"}, "values": {"filled_shells": {"Ba 5p": {"electrons_per_atom": 6.0, "centre_eV": -14.22, "lower_mark_eV": -14.6, "upper_mark_eV": -13.9}, "Au 5d": {"electrons_per_atom": 9.7, "centre_eV": -5.03, "lower_mark_eV": -6.0, "upper_mark_eV": -4.2}, "Al 3p": {"electrons_per_atom": 2.8, "centre_eV": -2.12, "lower_mark_eV": -6.8, "upper_mark_eV": -0.4}}, "states_at_the_fermi_level_per_eV_per_atom": 0.59, "mean_states_per_eV_per_atom_in_ranges_from_the_fermi_level": {"−1.5 to 0 eV": 0.62, "−0.3 to 0 eV": 0.63, "0 to 0.3 eV": 0.48, "0 to 1.5 eV": 0.67}, "shares_at_the_fermi_level_percent": {"Ba 5d": 48, "Al 3p": 36, "Au 5d": 2, "the rest": 14}, "states_at_the_fermi_level_per_eV_per_atom_of_its_element": {"Ba 5d": 0.72, "Au 5d": 0.071, "Al 3p": 0.53}}, "ground_state": {"method": "r²SCAN", "program": "our DFT code", "energy_above_hull_meV_per_atom": 100, "magnetic_order": "none"}, "notes_on_the_results": {"notes": ["Within 1.5 eV of the Fermi level the density of states, per eV and atom and averaged over about 0.1 eV, is highest (0.91) at −0.65 eV. It stays above half of that from −1.33 to −0.43 eV. Within 1.5 eV of the Fermi level it is lowest (0.36) at +0.35 eV.", "The remaining notes are on the crystal's structure and ground state.", "Started from a learned potential's guess instead, DFT relaxes the crystal into another form, with space group C2/c and 31.34 Å³ per atom, which is 4 meV per atom lower."]}, "run_times": {"this_property": ["Our DFT code, r²SCAN single point with density of states, 2 runs (10 atoms, 180 k-points, 1,210-point k-mesh for the density of states): 27 to 56 s each on 16 vCPUs.", "Of these, the runs added for the analysis of the shells (methods run: r²SCAN) used 15 vCPU-minutes.", "Of these, the runs added for the analysis of the Fermi level (methods run: r²SCAN) used 7.2 vCPU-minutes.", "A calculation may also rest on runs that weren't added for it."]}}